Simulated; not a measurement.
{"formula": "ScZr9In2", "space_group": "P4/mmm", "property": "electric field gradients and quadrupole couplings", "method": {"name": "r²SCAN", "program": "dft", "known_error": "In our tests on 74 crystals, 83 quadrupole couplings of various elements lay typically 10% from the measured ones, and within 25% four times in five, though small ones can be far off."}, "notes": ["The gradients are for atoms at rest. Vzz is the tensor's principal value of largest size. A coupling is the size of eQVzz/h, for the isotope's tabulated quadrupole moment Q (Stone, IAEA, INDC(NDS)-0833, 2021). A site's number counts its element's sites in the structure's order.", "Spin–orbit coupling is left out, which can move the gradients at and beside In. In our tests it moved some heavy elements' by next to nothing, and Bi's in Bi₂Se₃ by over half."], "values": {"sites": {"Sc": {"Vzz_1e21_V_per_m2": -1.11, "asymmetry": 0.0, "isotope": "45Sc", "quadrupole_coupling_size_MHz": 5.9, "highest_NQR_line_MHz": 1.26}, "Zr1": {"Vzz_1e21_V_per_m2": 0.48, "asymmetry": 0.0, "isotope": "91Zr", "quadrupole_coupling_size_MHz": 2.05, "highest_NQR_line_MHz": 0.615}, "Zr2": {"Vzz_1e21_V_per_m2": -3.02, "asymmetry": 0.16, "isotope": "91Zr", "quadrupole_coupling_size_MHz": 12.9, "highest_NQR_line_MHz": 3.84}, "Zr3": {"Vzz_1e21_V_per_m2": -1.57, "asymmetry": 0.0, "isotope": "91Zr", "quadrupole_coupling_size_MHz": 6.68, "highest_NQR_line_MHz": 2.01}, "Zr4": {"Vzz_1e21_V_per_m2": -0.67, "asymmetry": 0.56, "isotope": "91Zr", "quadrupole_coupling_size_MHz": 2.85, "highest_NQR_line_MHz": 0.811}, "In": {"Vzz_1e21_V_per_m2": 1.9, "asymmetry": 0.0, "Vzz_axis": "along c", "isotope": "115In", "quadrupole_coupling_size_MHz": 35.5, "highest_NQR_line_MHz": 5.92}}}, "structure": {"cell": {"a": 4.49, "c": 13.524}, "sites": [["Sc", "1a", 0, 0, 0], ["Zr", "1c", 0.5, 0.5, 0], ["Zr", "2e", 0, 0.5, 0.5], ["Zr", "2h", 0.5, 0.5, 0.3378], ["Zr", "4i", 0, 0.5, 0.1693], ["In", "2g", 0, 0, 0.3348]], "relaxed_in": "r²SCAN", "starting_structure": "a calculated one from the Alexandria database"}, "ground_state": {"method": "r²SCAN", "program": "dft", "energy_above_hull_meV_per_atom": 37, "magnetic_order": "none"}, "notes_on_the_results": {"notes": ["By Löwdin's projections, In's p orbital along the axis of Vzz holds 0.89 electrons, and the two across it 0.91 each on average. These counts move charge from anions to cations, so they compare only between sites with like neighbours, and to about 0.03 electron. In our tests an imbalance of under 0.2 electron followed the gradient poorly.", "At Sc, Zr1, Zr2, Zr3 and Zr4, a coarser mesh of k-points may change the gradient by up to a quarter, or by 0.04 × 10²¹ V/m² where it is small."]}, "run_times": {"this_property": ["r²SCAN single point with electric field gradients (12 atoms, 726 k-points): 14 s on 16 vCPUs (AMD EPYC).", "r²SCAN single point with electric field gradients (12 atoms, 324 k-points): 20 s on 4 vCPUs (AMD EPYC).", "r²SCAN single point (12 atoms, 324 k-points): 48 s on 4 vCPUs (Intel Xeon).", "Together these used 8.3 vCPU-minutes."]}}